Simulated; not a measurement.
{"formula": "Mg2PtZn3", "space_group": "R-3m", "property": "surface energy and work function", "of": {"face": "(0 0 0 1)", "terminations": ["half a plane of Zn, with Mg at 1.65 Å beneath it as cut", "half a plane of Zn, with Mg at 1.65 Å beneath it as cut"]}, "method": {"name": "r²SCAN on a slab", "program": "dft", "known_error": "In our r²SCAN tests, work functions were 0.2 eV too low on average and up to 0.7 (37 faces of 16 crystals), and five elements' mean surface energies within 21% of measurement; compounds' are untested."}, "notes": ["The surface stress is rough: in our test on one face of a metal, it went from 0.8 to 1.9 N/m with the mesh and the thickness.", "The cut leaves half of one plane on each side, and a face that ends in a whole plane can have very different values.", "The cut breaks 40.3 Mg–Zn (3.00 to 3.03 Å), 17.9 Zn–Zn (2.54 Å), 13.4 Pt–Zn (2.59 Å) and 4.5 Mg–Mg (3.30 Å) bonds per nm², for the two new faces together.", "The slab's two sides end in the same planes, but their atoms may lie differently, so its energy and stress are their means, and any pair of numbers has one for each.", "The slab is bare and stoichiometric. A learned potential (PET-OMat) chose its cut and starting positions, from which r²SCAN relaxed it, with its middle held. A reconstruction may have been missed, and no other thickness was tried.", "The values leave out spin–orbit coupling."], "caution": "Some of these results are doubtful; see the notes after them.", "values": {"mean_surface_energy_J_per_m2": 1.31, "work_function_eV": [4.14, 4.14], "mean_tensile_surface_stress_averaged_over_directions_N_per_m": 1.8, "outer_atoms_move_out_from_slab_middle_A": [{"Zn": -0.15}, {"Zn": -0.15}]}, "structure": {"cell": {"a": 5.077, "c": 12.81}, "sites": [["Mg", "6c", 0, 0, 0.3712], ["Pt", "3a", 0, 0, 0], ["Zn", "9d", 0.5, 0, 0.5]], "relaxed_in": "r²SCAN", "starting_structure": "a calculated one from the Alexandria database", "slab": {"atoms": 48, "thickness_A": 17.1, "surface_cell": {"a": 5.08, "b": 8.79, "gamma": 90.0}}}, "ground_state": {"method": "r²SCAN", "program": "dft", "energy_above_hull_meV_per_atom": 0, "magnetic_order": "none"}, "notes_on_the_results": {"notes": ["Relaxing forms new Zn–Zn bonds of 2.49 Å in place of severed ones.", "It moves Zn atoms by up to 2.6 Å, so the values are of a face that has rearranged, and may no longer end as it was cut.", "Another cut of this face gives 1.42 J/m², as the mean of its two sides.", "The remaining notes are on the crystal's structure and ground state.", "The crystal's relaxation began in space group C2/m with 6 atoms in the primitive cell, and ended within 0.03 Å of the higher symmetry of space group R-3m."]}, "run_times": {"this_property": ["The learned potential PET-OMat, first guess at the structure, which DFT may not use (6 atoms): 9 s on 4 vCPUs (Intel Xeon).", "The learned potential PET-OMat, screening and relaxations of candidate slabs, 4 runs (at most 112 atoms): from 52 s (1 face) to 3.5 min (12 faces) on 16 vCPUs (AMD EPYC), summing to 6.6 min.", "r²SCAN relaxation in a fixed cell, 7 runs (cell with vacuum): from 40 s (24 atoms, 56 k-points, 5 steps) to 2.1 min (48 atoms, 35 k-points, 5 steps) on 16 vCPUs, summing to 9.7 min.", "r²SCAN single point, 5 runs: from 45 s (6 atoms, 1,936 k-points) to 17 min (24 atoms, 121 k-points, cell with vacuum) on 4 vCPUs, summing to 28 min.", "r²SCAN single point, 9 runs: from 18 s (6 atoms, 2,178 k-points) to 3.1 min (48 atoms, 77 k-points, cell with vacuum) on 16 vCPUs, summing to 12 min.", "Together these used 9.4 vCPU-hours.", "These runs were for 7 cuts of its faces together."]}}